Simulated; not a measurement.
{"formula": "Rh", "space_group": "R-3m", "property": "relaxed structure and formation energy", "method": {"name": "r²SCAN", "program": "dft", "known_error": "On elements in our tests, it missed measured volumes by 1.5% on average. Its competing phases and elements may have used any of our builds. Put on one zero, their energies agreed within 0.13 meV per atom in nine of ten, but about one magnetic run in fifty ended in another state."}, "notes": ["A learned potential took the relaxation's first steps, and DFT finished it. No distortion of lower symmetry was looked for, except any that an order of spins or orbitals brings, so the crystal may be unstable against one.", "The hull is built from a list of measured and predicted phases of these elements, in the same method. Most of those were relaxed by a learned potential and then loosely by DFT, which in a few left the potential's cell as it was.", "In our tests the cohesive energies of 22 transition metals missed by 0.4 eV per atom on average, and a compound carries its elements' errors in proportion.", "The states at the Fermi level are averaged over about 0.1 eV.", "A label such as Rh1 counts that element's sites, in the structure's order.", "The formation energy is relative to fcc Rh."], "structure": {"cell": {"a": 2.69, "c": 19.744}, "sites": [["Rh", "3a", 0, 0, 0], ["Rh", "6c", 0, 0, 0.2229]], "relaxed_in": "r²SCAN", "before_relaxation": {"source": "a calculated one from the Open Quantum Materials Database", "space_group": "R-3m", "cell": {"a": 2.709, "c": 19.842}, "sites": [["Rh", "3a", 0, 0, 0], ["Rh", "6c", 0, 0, 0.2226]]}}, "values": {"formation_energy_eV_per_atom": 0.032, "energy_above_hull_meV_per_atom": 32, "cohesive_energy_eV_per_atom": 5.41, "band_gap_eV": 0.0, "states_at_fermi_level_per_eV_per_atom": 1.48, "unenhanced_sommerfeld_coefficient_mJ_per_K2_per_mol_of_atoms": 3.49, "density_g_per_cm3": 12.43, "volume_Å3_per_atom": 13.75, "magnetic_order": "none", "dimensions_of_bonding": 3, "is_polar": false, "nearest_neighbours_Å": {"Rh–Rh": 2.68}, "neighbours": {"Rh1": "12 Rh (6 at 2.68 and 6 at 2.69 Å) [cuboctahedron]", "Rh2": "12 Rh (3 at 2.68, 6 at 2.69 and 3 at 2.71 Å) [anticuboctahedron]"}}, "measured": ["Measured on Rh (fcc, Fm-3m): Sommerfeld coefficient 4.9 mJ/(K²·mol of atoms).", "Measured on Rh (Fm-3m): Sommerfeld coefficient 4.9 mJ/(K²·mol of atoms) (from 1.2 to 2.0 K data).", "Measured on Rh (Fm-3m): Sommerfeld coefficient 5.033 mJ/(K²·mol of atoms) (low-temperature specific heat).", "Measured on Rh (phase not stated): band gap 0 eV (a metal, no gap).", "Measured on Rh (Fm-3m): band gap 0 eV (a metal, no gap).", "Measured on Rh (Fm-3m): cohesive energy 5.76 eV per atom (sublimation enthalpy).", "Measured on Rh (Fm-3m): cohesive energy 5.76 eV per atom (heat of sublimation).", "Measured on Rh (fcc, Fm-3m): density 12.4 g/cm³ (293 K).", "Measured on Rh (Fm-3m): density 12.44 g/cm³ (298 K).", "Measured on Rh (ccp, Fm-3m): density 12.41 g/cm³ (293 K).", "Measured on Rh (Fm-3m): volume 13.75 Å³/atom (diffraction)."], "notes_on_the_results": {"notes": ["Another structure of this formula, a measured one (COD 9008482) in space group Fm-3m, lies 32 meV per atom below the crystal. That structure has a formation energy of 0.000 eV per atom and 13.7 Å³ per atom, and is listed with 1 atom in its primitive cell. On its own mesh of k-points, that structure's gap is zero in r²SCAN.", "No lower state came from starting with parallel or opposed spins."]}, "run_times": {"relaxation_and_ground_state": ["The learned potential PET-MAD, first guess at the structure, which DFT may not use (3 atoms): 12 s on 4 vCPUs (AMD EPYC).", "r²SCAN single point, 6 runs: from 5 s (3 atoms, 784 k-points, light settings) to 10 s (3 atoms, 784 k-points, spin-polarised, light settings) on 4 vCPUs (AMD EPYC), summing to 45 s.", "r²SCAN relaxation (3 atoms, 1,024 k-points, 5 steps): 8 s on 4 vCPUs (AMD EPYC).", "r²SCAN relaxation (3 atoms, 6,272 k-points, 5 steps): 10 s on 16 vCPUs (AMD EPYC).", "r²SCAN single point with band energies (3 atoms, 1,058 k-points, bands at 540 k-points): 12 s on 4 vCPUs (AMD EPYC).", "Together these used 7.8 vCPU-minutes."]}}